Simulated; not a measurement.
{"formula": "HfC", "space_group": "Fm-3m", "property": "vacancy", "of": {"defect": "C vacancy", "charge": 0}, "method": {"name": "r²SCAN supercell, relaxed in a fixed cell", "program": "dft", "known_error": "In 25 pure metals the vacancy's energy was 0.3 eV from the measured one on average and up to 1.1 eV off; no alloy or metallic compound was checked, and of magnetic compounds only two oxides, whose O vacancies were 0.3 and 0.9 eV too high."}, "notes": ["It is in a supercell of 54 atoms that repeats every 9.8 Å.", "Its cell was run without spin, so no moment was looked for.", "In the compound the chemical potential of C is at most its element's, and wherever it is lower, the vacancy costs less by as much.", "The values leave out spin–orbit coupling."], "values": {"formation_energy_with_its_atom_put_in_its_element_eV": 1.51, "the_same_with_no_atom_moved_eV": 2.13, "element_as": "graphite (space group P6_3/mmc)", "change_of_net_moment_muB": null}, "structure": {"cell": {"a": 4.641}, "sites": [["Hf", "4a", 0, 0, 0], ["C", "4b", 0.5, 0.5, 0.5]], "relaxed_in": "r²SCAN", "starting_structure": "a calculated one from the Materials Project"}, "ground_state": {"method": "r²SCAN", "program": "dft", "energy_above_hull_meV_per_atom": 0, "magnetic_order": "none"}, "notes_on_the_results": {"notes": ["Relaxing moves the nearest atoms: 6 Hf by 0.09 Å outwards on average.", "A learned potential (PET-OMat) gave DFT its first guess, and found no other low minimum by pushing the atoms around this vacancy."]}, "run_times": {"this_property": ["The learned potential PET-OMat, relaxations of a supercell with a vacancy (53 atoms, 1 defect position): 23 s on 16 vCPUs (AMD EPYC).", "r²SCAN relaxation in a fixed cell, 2 runs (3×3×3 k-mesh, 4 steps): 36 s (53 atoms) and 66 s (54 atoms) on 16 vCPUs (AMD EPYC).", "r²SCAN single point, 3 runs: from 1 s (2 atoms, 9×9×9 k-mesh) to 25 s (53 atoms, 3×3×3 k-mesh) on 4 vCPUs (AMD EPYC), summing to 28 s.", "r²SCAN single point (53 atoms, 6×6×6 k-mesh): 93 s on 16 vCPUs (AMD EPYC).", "Together these used 60 vCPU-minutes.", "Its runs, timed or not, include those on the perfect crystal, but not any shared ones behind its element's energy."]}}